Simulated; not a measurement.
{"formula": "YOS", "space_group": "Cmce", "property": "dielectric response", "method": {"name": "r²SCAN perturbation theory, at 0 K", "program": "dft", "known_error": "In our tests against measurements, in r²SCAN, electronic permittivities of main-group and closed-shell compounds were typically 4% too high (65 crystals), and static ones under 20 were 4% off (85, mostly measured at room temperature)."}, "notes": ["The indices and the reflectance, at normal incidence, hold well below the gap and above the vibrations, and the polarisability is by Clausius and Mossotti's relation. A single permittivity is a mean over directions, and the single index and the reflectance follow from the mean electronic permittivity. The principal indices are listed lowest first, and the birefringence is their spread.", "Tensors have x along a and y in the plane of a and b, and a Born tensor is that of the atom at its site's listed position, with a row for each direction of the field.", "The listed frequencies are harmonic, at Γ and transverse, with each degenerate set given once. Stability away from Γ wasn't calculated.", "The remaining notes are on the crystal's structure and ground state.", "The gap in r²SCAN is typically 20 to 30% too narrow, by our tests."], "caution": "Some of these results are doubtful; see the notes after them.", "values": {"static_permittivity": 14.2, "electronic_permittivity": 5.51, "ionic_permittivity": 8.73, "refractive_index": 2.35, "principal_refractive_indices": [2.102, 2.458, 2.463], "birefringence": 0.361, "reflectance_below_the_gap": 0.162, "electronic_polarisability_Å3_per_formula_unit": 7.14, "static_permittivity_tensor": [[11.3, 0, 0], [0, 15.5, 0], [0, 0, 16.0]], "electronic_permittivity_tensor": [[4.42, 0, 0], [0, 6.04, 0], [0, 0, 6.07]], "born_charges_e": [{"site": "Y", "mean": 3.91, "tensor": [[3.65, 0, 0], [0, 4.02, 0.26], [0, -0.09, 4.04]]}, {"site": "O", "mean": -2.63, "tensor": [[-2.36, 0, -0.14], [0, -2.76, 0], [-0.18, 0, -2.76]]}, {"site": "S", "mean": -1.28, "tensor": [[-1.29, 0, 0], [0, -1.26, 0.7], [0, 0.72, -1.28]]}], "infrared_active_frequencies_cm-1": [122, 125, 154, 190, 226, 227, 261, 305, 306, 353, 378, 460], "permittivity_that_each_adds": [1.22, 1.21, 0.03, 1.68, 0.35, 0.21, 0.13, 0.79, 0.04, 1.61, 0.91, 0.55], "other_optical_frequencies_cm-1": [124, 145, 165, 166, 167, 176, 181, 214, 224, 251, 264, 265, 319, 335, 342, 489, 490, 494, 517, 568, 572], "highest_polar_longitudinal_frequency_cm-1": 554}, "structure": {"cell": {"a": 12.416, "b": 5.668, "c": 5.659}, "sites": [["Y", "8d", 0.1644, 0, 0], ["O", "8e", 0.25, 0.2421, 0.25], ["S", "8f", 0, 0.1301, 0.6307]], "relaxed_in": "r²SCAN", "starting_structure": "a calculated one from the Alexandria database"}, "ground_state": {"method": "r²SCAN", "program": "dft", "energy_above_hull_meV_per_atom": 38, "magnetic_order": "none"}, "notes_on_the_results": {"notes": ["The k-mesh may be coarse for the vibrations. It wasn't refined further, since a small error in their forces would change the static permittivity by under 4%.", "Of the 8.73 that the ions add to the mean permittivity, 1.68 comes from the vibration at 190 cm⁻¹ (kinetic energy 72% S and 28% Y), 1.61 from that at 353 cm⁻¹ (80% O and 20% Y) and 1.22 from that at 122 cm⁻¹ (76% S and 19% Y). The polar vibrations' mean frequency, weighted by what each adds and taken over inverse squares, is 187 cm⁻¹.", "The lowest optical vibration's kinetic energy is 76% S and 19% Y, and the highest one's 99% O.", "The structure's symmetry forbids piezoelectricity."]}, "run_times": {"this_property": ["r²SCAN DFPT Γ-point phonons, permittivity and Born charges with their ground state (12 atoms, 96 k-points, further k-points of its own for the field's response): 54 s on 16 vCPUs (Intel Xeon)."]}}